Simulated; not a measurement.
{"formula": "Am6MoO12", "space_group": "R-3", "property": "Bader charges", "method": {"name": "r²SCAN, with Bader's analysis of the density", "program": "our DFT code", "known_error": "In our tests on over 100 crystals, our DFT code's and VASP's mean charges of an element differed by 0.01 e in the median, and by about 0.3 e at most, in perchlorates, where our DFT code's match a calculation with all the electrons."}, "notes": ["A Bader charge is not an oxidation state: in a salt it's usually smaller, and in an alloy it also counts how the atoms share the space.", "Our own script averages the atoms' charges, and gives any maximum of the density on a bond between two like atoms of a non-metal or metalloid to those atoms.", "Electrons between the atoms, as in an electride, count as an atom's unless the density has a maximum there.", "The values leave out spin–orbit coupling.", "The remaining notes are on the crystal's structure and ground state.", "Nearly all the compounds of Am from which the hull is built are copies of like elements' compounds, so a missing competing phase is likelier than usual.", "A partly filled 5f shell has several states in r²SCAN, and a calculation can end in one that is up to 0.1 eV per atom above the lowest, with another gap and another ranking of the magnetic orders. In our tests against measurement, r²SCAN bound trivalent americium too weakly, by about 0.8 eV for each Am atom, and tetravalent by 0.4. So it can make americium divalent where it really isn't.", "The ground state's moments on americium are the spins alone, without the orbital moments that spin–orbit coupling brings. In trivalent americium, the usual kind, the orbital moment cancels the spin, so americium may really have no moment.", "r²SCAN puts the filled 5f levels of americium too high and the empty ones too low, which can close a gap, and then makes its magnetic order unreliable.", "Without a U, r²SCAN can turn an insulating oxide or halide with moments into a metal.", "r²SCAN can give a metal moments that are too large, or that the real one lacks, and can choose the wrong order."], "caution": "The crystal's structure or ground state is in some doubt; see the notes after the results.", "values": {"mean_charges_e": {"Am": 2.08, "Mo": 2.74, "O": -1.27}, "mean_basin_volumes_Å3": {"Am": 17.6, "Mo": 9.2, "O": 13.5}}, "structure": {"cell": {"a": 9.981, "c": 9.629}, "sites": [["Am", "18f", 0.0485, 0.2573, 0.653], ["Mo", "3a", 0, 0, 0], ["O", "18f", 0.0339, 0.2259, 0.4015], ["O", "18f", 0.0409, 0.1835, 0.8923]], "relaxed_in": "r²SCAN", "starting_structure": "a guess, made by putting other elements into another crystal's structure, with its cell estimated from like compounds, by learned potentials and a fit to DFT's volumes"}, "ground_state": {"method": "r²SCAN", "program": "our DFT code", "energy_above_hull_meV_per_atom": 0, "magnetic_order": "ferromagnetic"}, "notes_on_the_results": {"notes": ["The remaining notes are on the crystal's structure and ground state.", "The gap depends on the magnetic order: on the k-points of the final runs in r²SCAN, an order with opposed spins at +18.6 meV per Am has a gap of about 0.4 eV, where the given order has none.", "Spin–orbit coupling takes the ground state's density of states at the Fermi level from 0.08 to 0.16 per eV per atom."]}, "run_times": {"this_property": ["Our DFT code, r²SCAN single point with Bader charges (19 atoms, 324 k-points, spin-polarised): 53 s on 16 vCPUs (AMD EPYC)."]}}